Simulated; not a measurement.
{"formula": "LaPd2Ge3", "space_group": "I4/mmm", "property": "Bader charges", "method": {"name": "r²SCAN, with Bader's analysis of the density", "program": "our DFT code", "known_error": "In our tests on over 100 crystals, our DFT code's and VASP's mean charges of an element differed by 0.01 e in the median, and by about 0.3 e at most, in perchlorates, where our DFT code's match a calculation with all the electrons."}, "notes": ["Sites are numbered by element in the order of the structure's list, and are given only where an element's atoms differ by 0.05 e or more.", "A Bader charge is not an oxidation state: in a salt it's usually smaller, and in an alloy it also counts how the atoms share the space.", "Our own script averages the atoms' charges, and gives any maximum of the density on a bond between two like atoms of a non-metal or metalloid to those atoms.", "Electrons between the atoms, as in an electride, count as an atom's unless the density has a maximum there."], "values": {"mean_charges_e": {"La": 1.58, "Pd": -0.71, "Ge": -0.05}, "charges_of_unlike_sites_e": {"Pd1": -0.61, "Pd2": -0.82, "Ge1": -0.16, "Ge2": 0.0}, "mean_basin_volumes_Å3": {"La": 21.5, "Pd": 19.8, "Ge": 19.1}}, "structure": {"cell": {"a": 4.322, "c": 25.375}, "sites": [["La", "4e", 0, 0, 0.15], ["Pd", "4d", 0, 0.5, 0.25], ["Pd", "4e", 0, 0, 0.4023], ["Ge", "4e", 0, 0, 0.3028], ["Ge", "8g", 0, 0.5, 0.0484]], "relaxed_in": "r²SCAN", "starting_structure": "a calculated one from the Alexandria database"}, "ground_state": {"method": "r²SCAN", "program": "our DFT code", "energy_above_hull_meV_per_atom": 64, "magnetic_order": "none"}, "run_times": {"this_property": ["Our DFT code, r²SCAN single point with Bader charges (12 atoms, 400 k-points): 42 s on 4 vCPUs (Intel Xeon)."]}}